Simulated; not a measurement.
{"formula": "La2CoSnO6", "space_group": "P2_1/c", "property": "refractive index and optical absorption", "method": {"name": "r²SCAN+U by independent particles, moved to HSE06's gap, without excitons, local fields, phonons or spin–orbit coupling", "program": "dft", "known_error": "We have no test on magnets, and in our tests on 54 other crystals with direct gaps over 1.2 eV, it missed the refractive index measured below the gap by 3% on average."}, "notes": ["In a magnet one shift for all transitions is crude, and those within an ion's own shell, which colour many such crystals, are missing. r²SCAN+U misplaces the f levels of La, so the transitions from or to them are unreliable.", "The onsets share the error of HSE06's gap. In our tests on 44 magnetic insulators of 3d metals, HSE06 missed the measured gap, mostly an edge of absorption, by 0.7 eV on average, and was usually too wide.", "The remaining notes are on the crystal's structure and ground state.", "In our tests on oxides, the gap in r²SCAN with a U missed measured ones by 0.5 eV on average, and was about as often too wide as too narrow.", "r²SCAN+U can choose the wrong magnetic order, or give one to a crystal that really has none."], "structure": {"cell": {"a": 5.645, "b": 5.79, "c": 9.808, "beta": 124.94}, "sites": [["La", "4e", 0.2368, 0.0489, 0.7496], ["Co", "2a", 0, 0, 0], ["Sn", "2d", 0.5, 0, 0.5], ["O", "4e", 0.158, 0.2013, 0.4506], ["O", "4e", 0.2486, 0.7087, 0.4475], ["O", "4e", 0.3493, 0.0305, 0.2532]], "relaxed_in": "r²SCAN+U (U = 2.3 eV on Co)", "starting_structure": "a calculated one from the Alexandria database"}, "values": {"refractive_index_at_long_wavelengths": 2.06, "electronic_permittivity": 4.25, "refractive_index_at_589_nm": 2.1, "refractive_index_at_589_nm_by_polarisation": {"nearly perpendicular to the ab plane": 2.09, "at 9° from b": 2.11, "at 9° from a": 2.11}, "birefringence_at_long_wavelengths": 0.024, "birefringence_at_589_nm": 0.025, "abbe_number": 36, "onset_of_direct_absorption_at_1_per_μm_eV": 4.75, "onset_above_band_gap_eV": 0.44, "onset_of_direct_absorption_at_10_per_μm_eV": 5.55, "direct_absorption_at_589_nm_per_μm": 0, "efficiency_of_an_ideal_solar_cell_0.5_μm_thick_by_direct_absorption_percent": 0.0}, "ground_state": {"method": "r²SCAN+U", "program": "dft", "energy_above_hull_meV_per_atom": 0, "magnetic_order": "antiferromagnetic"}, "notes_on_the_results": {"notes": ["Every transition is moved up by 0.87 eV, which makes the least direct gap 4.31 eV, as in HSE06. That is also its band gap.", "The transition across r²SCAN+U's least direct gap is forbidden or nearly so: its Kane energy 2|p|²/m is under 0.01 eV. The first transition at that point whose mean Kane energy is 1 eV or more lies 1.35 eV higher.", "Direct absorption that is under 1 per μm, but can still matter in a thick piece, begins at the least direct gap of 4.31 eV.", "The polarisations' onsets lie close together: their spread, from where one reaches 1 per μm to where all do, is 0.05 eV.", "Up to 11 eV, the mean ε₂, smoothed, has peaks of 5.3 at 7.0 eV and 5.7 at 9.3 eV."]}, "run_times": {"this_property": ["HSE06 single point with band energies (40 atoms, 12 k-points, bands at 4 k-points, spin-polarised): 95 s on 32 vCPUs (AMD EPYC).", "r²SCAN+U single point with independent-particle optics, 2 runs (40 atoms, 96 k-points, spin-polarised): 3.3 min (1 k-point for the optics, 177 empty bands) and 2.2 h (231 empty bands) on 16 vCPUs (AMD EPYC).", "Together these used 37 vCPU-hours."]}}